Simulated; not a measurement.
{"material": "amorphous B₀.₆Sc₀.₄O₁.₅ on GaN", "family": "amorphous insulators on GaN and silicon carbide", "design": {"channel": "GaN", "host": "B", "guest": "Sc", "share": 0.4, "nitrogen": 0}, "what": "one periodic stack of amorphous B₀.₆Sc₀.₄O₁.₅ and GaN(0001), with two interfaces", "formula": "Ga120Sc20B30H18N120O84", "method": "Quenched from the melt with the learned potential PET-MAD, and partly relaxed in r²SCAN with the channel's inner planes held. The barriers use this stack's line-up, HSE06 edges for the channel, and dielectric-dependent PBE0 edges for the vibrating glass. The channel is two mirrored halves, whose backs are capped with hydrogen and face each other across a gap.", "check_against_measurements": {"summary": "Barriers for holes were compared with 18 photoemission values from three groups, mostly of simple oxides on GaN. A change of insulator within one group's values was 0.63 eV off, against 1.03 eV for predicting no change, but among the metal oxides alone it was hardly better than predicting no change. Barriers for electrons failed the same check (1.6 eV off, no better than no change), and oxynitrides, the interface's own dipole and the other properties are unchecked.", "properties": {"barrier for holes": {"bar": "missed, with an error in a change of 0.63 eV, where 0.5 was allowed and predicting no change gives 1.03", "least_change_taken_as_resolved": "0.65 eV"}}, "failed": {"barrier for electrons": "an error in a change of 1.63 eV, against a bar of 0.50 and 1.60 for predicting no change"}}, "known_limit": "Against 12 measured cases on GaN and SiC, ten of this method's conduction edges were within about 0.8 eV, as often high as low. MgO's was about 3 eV too low, and that of an oxide of Al and Ti 1.5 eV too high. So a change in the barrier for electrons between insulators was no better than predicting none.", "caveats": ["By our own rule, a cell is partly crystallised if its cations' strongest Bragg peak is over half a perfect crystal's. Glassy ones have 0.15 to 0.4 of it, and some lie between.", "The hybrid's gaps of these glasses can miss those of real films by about 2 eV either way. Silica's is 9.9 eV against a measured 8.9 (Afanas'ev and Stesmans, 2000), and MgO's barriers on GaN are 2.3 eV for holes and 0.1 for electrons, against a measured 1.2 and 2.8 (Supardan and colleagues, 2019)."], "quench_ps": 14.1, "partly_crystallised": false, "strongest_bragg_peak_of_the_cations": 0.175, "barriers_ev": {"electrons": 2.68, "holes": 1.919}, "r2scan_gap_at_one_k_point_ev": 2.408, "largest_force_left_ev_angstrom": 0.098, "structure_from_learned_potential": {"lattice_angstrom": [[9.567, 5.524, 0.0], [-9.567, 5.524, 0.0], [0.0, 0.0, 45.252]], "sites_fractional": [["Ga", 0.0104, 0.5048, 0.6214], ["Ga", 0.1722, 0.8405, 0.621], ["Ga", 0.9942, 1.0, 0.6217], ["Ga", 0.1657, 0.3355, 0.6198], ["Ga", 0.3347, 0.6742, 0.6187], ["Ga", 0.3281, 0.1673, 0.619], ["Ga", 0.4971, 0.5021, 0.6212], ["Ga", 0.6702, 0.8293, 0.6183], ["Ga", 0.5015, 0.0024, 0.6189], ["Ga", 0.6622, 0.3307, 0.6202], ["Ga", 0.8401, 0.664, 0.6202], ["Ga", 0.8355, 0.1718, 0.6192], ["N", 0.169, 0.6744, 0.6052], ["N", 0.3361, 0.0045, 0.605], ["N", 0.1597, 0.1655, 0.6058], ["N", 0.3325, 0.5036, 0.6059], ["N", 0.5064, 0.8367, 0.6053], ["N", 0.497, 0.3356, 0.6065], ["N", 0.6699, 0.661, 0.6059], ["N", 0.8316, 0.0025, 0.606], ["N", 0.6681, 0.1689, 0.6058], ["N", 0.835, 0.4941, 0.6068], ["N", 0.0016, 0.8371, 0.6073], ["N", 0.001, 0.3351, 0.6054], ["Ga", 0.1666, 0.6676, 0.5626], ["Ga", 0.3333, 0.0002, 0.5624], ["Ga", 0.1652, 0.1663, 0.5628], ["Ga", 0.3333, 0.5003, 0.5628], ["Ga", 0.5009, 0.8338, 0.5623], ["Ga", 0.4996, 0.3338, 0.563], ["Ga", 0.667, 0.665, 0.5627], ["Ga", 0.8337, 0.0008, 0.5627], ["Ga", 0.667, 0.1671, 0.5626], ["Ga", 0.8338, 0.4987, 0.5633], ["Ga", 0.0007, 0.8343, 0.5634], ["Ga", 0.0005, 0.334, 0.5627], ["N", 0.0, 0.5, 0.5485], ["N", 0.1667, 0.8333, 0.5485], ["N", 0.0, 0.0, 0.5485], ["N", 0.1667, 0.3333, 0.5485], ["N", 0.3333, 0.6667, 0.5485], ["N", 0.3333, 0.1667, 0.5485], ["N", 0.5, 0.5, 0.5485], ["N", 0.6667, 0.8333, 0.5485], ["N", 0.5, 0.0, 0.5485], ["N", 0.6667, 0.3333, 0.5485], ["N", 0.8333, 0.6667, 0.5485], ["N", 0.8333, 0.1667, 0.5485], ["Ga", 0.0, 0.5, 0.5052], ["Ga", 0.1667, 0.8333, 0.5052], ["Ga", 0.0, 0.0, 0.5052], ["Ga", 0.1667, 0.3333, 0.5052], ["Ga", 0.3333, 0.6667, 0.5052], ["Ga", 0.3333, 0.1667, 0.5052], ["Ga", 0.5, 0.5, 0.5052], ["Ga", 0.6667, 0.8333, 0.5052], ["Ga", 0.5, 0.0, 0.5052], ["Ga", 0.6667, 0.3333, 0.5052], ["Ga", 0.8333, 0.6667, 0.5052], ["Ga", 0.8333, 0.1667, 0.5052], ["N", 0.1667, 0.6667, 0.4911], ["N", 0.3333, 1.0, 0.4911], ["N", 0.1667, 0.1667, 0.4911], ["N", 0.3333, 0.5, 0.4911], ["N", 0.5, 0.8333, 0.4911], ["N", 0.5, 0.3333, 0.4911], ["N", 0.6667, 0.6667, 0.4911], ["N", 0.8333, 1.0, 0.4911], ["N", 0.6667, 0.1667, 0.4911], ["N", 0.8333, 0.5, 0.4911], ["N", 0.0, 0.8333, 0.4911], ["N", 1.0, 0.3333, 0.4911], ["Ga", 0.1667, 0.6667, 0.4479], ["Ga", 0.3333, 1.0, 0.4479], ["Ga", 0.1667, 0.1667, 0.4479], ["Ga", 0.3333, 0.5, 0.4479], ["Ga", 0.5, 0.8333, 0.4479], ["Ga", 0.5, 0.3333, 0.4479], ["Ga", 0.6667, 0.6667, 0.4479], ["Ga", 0.8333, 1.0, 0.4479], ["Ga", 0.6667, 0.1667, 0.4479], ["Ga", 0.8333, 0.5, 0.4479], ["Ga", 0.0, 0.8333, 0.4479], ["Ga", 1.0, 0.3333, 0.4479], ["N", 0.0, 0.5, 0.4337], ["N", 0.1667, 0.8333, 0.4337], ["N", 0.0, 0.0, 0.4337], ["N", 0.1667, 0.3333, 0.4337], ["N", 0.3333, 0.6667, 0.4337], ["N", 0.3333, 0.1667, 0.4337], ["N", 0.5, 0.5, 0.4337], ["N", 0.6667, 0.8333, 0.4337], ["N", 0.5, 0.0, 0.4337], ["N", 0.6667, 0.3333, 0.4337], ["N", 0.8333, 0.6667, 0.4337], ["N", 0.8333, 0.1667, 0.4337], ["Ga", 0.0, 0.5, 0.3905], ["Ga", 0.1667, 0.8333, 0.3905], ["Ga", 0.0, 0.0, 0.3905], ["Ga", 0.1667, 0.3333, 0.3905], ["Ga", 0.3333, 0.6667, 0.3905], ["Ga", 0.3333, 0.1667, 0.3905], ["Ga", 0.5, 0.5, 0.3905], ["Ga", 0.6667, 0.8333, 0.3905], ["Ga", 0.5, 0.0, 0.3905], ["Ga", 0.6667, 0.3333, 0.3905], ["Ga", 0.8333, 0.6667, 0.3905], ["Ga", 0.8333, 0.1667, 0.3905], ["N", 0.1667, 0.6667, 0.3763], ["N", 0.3333, 1.0, 0.3763], ["N", 0.1667, 0.1667, 0.3763], ["N", 0.3333, 0.5, 0.3763], ["N", 0.5, 0.8333, 0.3763], ["N", 0.5, 0.3333, 0.3763], ["N", 0.6667, 0.6667, 0.3763], ["N", 0.8333, 1.0, 0.3763], ["N", 0.6667, 0.1667, 0.3763], ["N", 0.8333, 0.5, 0.3763], ["N", 0.0, 0.8333, 0.3763], ["N", 1.0, 0.3333, 0.3763], ["H", 0.3333, 1.0, 0.3538], ["H", 0.1667, 0.1667, 0.3538], ["H", 0.3333, 0.5, 0.3538], ["H", 0.5, 0.8333, 0.3538], ["H", 0.6667, 0.6667, 0.3538], ["H", 0.6667, 0.1667, 0.3538], ["H", 0.8333, 0.5, 0.3538], ["H", 0.0, 0.8333, 0.3538], ["H", 1.0, 0.3333, 0.3538], ["Ga", 0.9959, 0.4938, 0.9987], ["Ga", 0.1649, 0.832, 0.0003], ["Ga", 0.0026, 0.0034, 0.0044], ["Ga", 0.174, 0.3351, 0.001], ["Ga", 0.3315, 0.6593, 0.9976], ["Ga", 0.3366, 0.1647, 0.002], ["Ga", 0.5024, 0.4971, 0.9999], ["Ga", 0.668, 0.8302, 0.9975], ["Ga", 0.5045, 0.0028, 0.9962], ["Ga", 0.6693, 0.3396, 0.0005], ["Ga", 0.8411, 0.6701, 0.0007], ["Ga", 0.8402, 0.1631, 0.9983], ["N", 0.1646, 0.6629, 0.012], ["N", 0.3356, 0.9947, 0.0137], ["N", 0.1725, 0.1698, 0.0159], ["N", 0.3396, 0.5017, 0.0149], ["N", 0.4994, 0.8317, 0.0109], ["N", 0.5029, 0.3323, 0.0153], ["N", 0.6705, 0.6657, 0.0131], ["N", 0.8289, 0.9951, 0.015], ["N", 0.6732, 0.1696, 0.0115], ["N", 0.8374, 0.5033, 0.015], ["N", 0.0029, 0.8354, 0.0155], ["N", 0.0038, 0.3314, 0.0135], ["Ga", 0.1665, 0.6657, 0.0564], ["Ga", 0.3341, 0.999, 0.057], ["Ga", 0.1682, 0.1681, 0.0583], ["Ga", 0.3346, 0.5007, 0.0574], ["Ga", 0.4999, 0.8332, 0.0556], ["Ga", 0.5008, 0.3338, 0.0578], ["Ga", 0.6672, 0.6669, 0.0567], ["Ga", 0.8313, 0.9991, 0.0576], ["Ga", 0.6675, 0.1667, 0.056], ["Ga", 0.8342, 0.5006, 0.0576], ["Ga", 0.0003, 0.833, 0.0582], ["Ga", 0.0002, 0.3328, 0.0569], ["N", 0.0, 0.5, 0.0715], ["N", 0.1667, 0.8333, 0.0715], ["N", 0.0, 0.0, 0.0715], ["N", 0.1667, 0.3333, 0.0715], ["N", 0.3333, 0.6667, 0.0715], ["N", 0.3333, 0.1667, 0.0715], ["N", 0.5, 0.5, 0.0715], ["N", 0.6667, 0.8333, 0.0715], ["N", 0.5, 0.0, 0.0715], ["N", 0.6667, 0.3333, 0.0715], ["N", 0.8333, 0.6667, 0.0715], ["N", 0.8333, 0.1667, 0.0715], ["Ga", 0.0, 0.5, 0.1148], ["Ga", 0.1667, 0.8333, 0.1148], ["Ga", 0.0, 0.0, 0.1148], ["Ga", 0.1667, 0.3333, 0.1148], ["Ga", 0.3333, 0.6667, 0.1148], ["Ga", 0.3333, 0.1667, 0.1148], ["Ga", 0.5, 0.5, 0.1148], ["Ga", 0.6667, 0.8333, 0.1148], ["Ga", 0.5, 0.0, 0.1148], ["Ga", 0.6667, 0.3333, 0.1148], ["Ga", 0.8333, 0.6667, 0.1148], ["Ga", 0.8333, 0.1667, 0.1148], ["N", 0.1667, 0.6667, 0.1289], ["N", 0.3333, 1.0, 0.1289], ["N", 0.1667, 0.1667, 0.1289], ["N", 0.3333, 0.5, 0.1289], ["N", 0.5, 0.8333, 0.1289], ["N", 0.5, 0.3333, 0.1289], ["N", 0.6667, 0.6667, 0.1289], ["N", 0.8333, 1.0, 0.1289], ["N", 0.6667, 0.1667, 0.1289], ["N", 0.8333, 0.5, 0.1289], ["N", 0.0, 0.8333, 0.1289], ["N", 1.0, 0.3333, 0.1289], ["Ga", 0.1667, 0.6667, 0.1722], ["Ga", 0.3333, 1.0, 0.1722], ["Ga", 0.1667, 0.1667, 0.1722], ["Ga", 0.3333, 0.5, 0.1722], ["Ga", 0.5, 0.8333, 0.1722], ["Ga", 0.5, 0.3333, 0.1722], ["Ga", 0.6667, 0.6667, 0.1722], ["Ga", 0.8333, 1.0, 0.1722], ["Ga", 0.6667, 0.1667, 0.1722], ["Ga", 0.8333, 0.5, 0.1722], ["Ga", 0.0, 0.8333, 0.1722], ["Ga", 1.0, 0.3333, 0.1722], ["N", 0.0, 0.5, 0.1863], ["N", 0.1667, 0.8333, 0.1863], ["N", 0.0, 0.0, 0.1863], ["N", 0.1667, 0.3333, 0.1863], ["N", 0.3333, 0.6667, 0.1863], ["N", 0.3333, 0.1667, 0.1863], ["N", 0.5, 0.5, 0.1863], ["N", 0.6667, 0.8333, 0.1863], ["N", 0.5, 0.0, 0.1863], ["N", 0.6667, 0.3333, 0.1863], ["N", 0.8333, 0.6667, 0.1863], ["N", 0.8333, 0.1667, 0.1863], ["Ga", 0.0, 0.5, 0.2296], ["Ga", 0.1667, 0.8333, 0.2296], ["Ga", 0.0, 0.0, 0.2296], ["Ga", 0.1667, 0.3333, 0.2296], ["Ga", 0.3333, 0.6667, 0.2296], ["Ga", 0.3333, 0.1667, 0.2296], ["Ga", 0.5, 0.5, 0.2296], ["Ga", 0.6667, 0.8333, 0.2296], ["Ga", 0.5, 0.0, 0.2296], ["Ga", 0.6667, 0.3333, 0.2296], ["Ga", 0.8333, 0.6667, 0.2296], ["Ga", 0.8333, 0.1667, 0.2296], ["N", 0.1667, 0.6667, 0.2437], ["N", 0.3333, 1.0, 0.2437], ["N", 0.1667, 0.1667, 0.2437], ["N", 0.3333, 0.5, 0.2437], ["N", 0.5, 0.8333, 0.2437], ["N", 0.5, 0.3333, 0.2437], ["N", 0.6667, 0.6667, 0.2437], ["N", 0.8333, 1.0, 0.2437], ["N", 0.6667, 0.1667, 0.2437], ["N", 0.8333, 0.5, 0.2437], ["N", 0.0, 0.8333, 0.2437], ["N", 1.0, 0.3333, 0.2437], ["H", 0.3333, 1.0, 0.2663], ["H", 0.1667, 0.1667, 0.2663], ["H", 0.3333, 0.5, 0.2663], ["H", 0.5, 0.8333, 0.2663], ["H", 0.6667, 0.6667, 0.2663], ["H", 0.6667, 0.1667, 0.2663], ["H", 0.8333, 0.5, 0.2663], ["H", 0.0, 0.8333, 0.2663], ["H", 1.0, 0.3333, 0.2663], ["O", 0.6809, 0.7473, 0.7687], ["B", 0.4143, 0.0682, 0.785], ["B", 0.2379, 0.2171, 0.7931], ["O", 0.4527, 0.6803, 0.8087], ["O", 0.5031, 0.0214, 0.9557], ["O", 0.1545, 0.5554, 0.8116], ["O", 0.4788, 0.8786, 0.7568], ["O", 0.5125, 0.3941, 0.9033], ["O", 0.7707, 0.1992, 0.7086], ["O", 0.3132, 0.4696, 0.9176], ["O", 0.3976, 0.9822, 0.8061], ["O", 0.5345, 0.5115, 0.729], ["O", 0.9343, 0.4301, 0.8874], ["O", 0.878, 0.6953, 0.9586], ["O", 0.7855, 0.1794, 0.8839], ["O", 0.3464, 0.0077, 0.7558], ["Sc", 0.6654, 0.7692, 0.8187], ["O", 0.584, 0.3026, 0.8639], ["O", 0.0687, 0.7072, 0.797], ["B", 0.8438, 0.5541, 0.6805], ["Sc", 0.3265, 0.0053, 0.9344], ["O", 0.2869, 0.1419, 0.6587], ["O", 0.3474, 0.1626, 0.9621], ["B", 0.0976, 0.5326, 0.7371], ["O", 0.8163, 0.5589, 0.8967], ["B", 0.7711, 0.5093, 0.7951], ["Sc", 0.4967, 0.8586, 0.6854], ["O", 0.6138, 0.2922, 0.6603], ["O", 0.0111, 0.0316, 0.9649], ["O", 0.3354, 0.86, 0.7123], ["O", 0.8196, 0.8311, 0.7025], ["B", 0.6738, 0.1187, 0.7303], ["O", 0.0315, 0.2166, 0.7103], ["B", 0.1068, 0.7655, 0.8596], ["O", 0.5377, 0.0607, 0.721], ["O", 0.593, 0.6046, 0.8493], ["B", 0.0663, 0.0137, 0.9193], ["B", 0.9242, 0.8241, 0.7197], ["O", 0.7687, 0.2902, 0.9245], ["O", 0.9012, 0.6484, 0.6583], ["B", 0.2623, 0.0688, 0.7456], ["O", 0.1756, 0.3366, 0.6609], ["O", 0.3848, 0.3376, 0.7939], ["O", 0.9193, 0.8423, 0.7496], ["B", 0.9371, 0.5565, 0.8898], ["O", 0.6144, 0.6814, 0.9121], ["Sc", 0.4403, 0.5605, 0.8813], ["O", 0.8508, 0.2088, 0.6609], ["B", 0.5239, 0.2802, 0.8905], ["O", 0.0173, 0.7969, 0.7084], ["Sc", 0.9883, 0.3697, 0.6929], ["O", 0.0612, 0.8541, 0.8547], ["B", 0.1757, 0.2296, 0.8446], ["O", 0.3927, 0.7068, 0.8742], ["O", 0.2076, 0.8586, 0.661], ["O", 0.2381, 0.0676, 0.7166], ["O", 0.4914, 0.3038, 0.7024], ["B", 0.7833, 0.1263, 0.6845], ["O", 0.1993, 0.1463, 0.8222], ["B", 0.0032, 0.6303, 0.7724], ["O", 0.3047, 0.3477, 0.713], ["O", 0.2193, 0.1265, 0.7668], ["B", 0.9422, 0.0818, 0.9489], ["O", 0.7042, 0.3959, 0.9602], ["Sc", 0.6286, 0.646, 0.6917], ["B", 0.0025, 0.802, 0.9468], ["O", 0.6827, 0.9252, 0.912], ["O", 0.8629, 0.1349, 0.9582], ["O", 0.5009, 0.2091, 0.7839], ["Sc", 0.6738, 0.5535, 0.9335], ["Sc", 0.4825, 0.66, 0.7533], ["O", 0.0504, 0.1421, 0.8585], ["B", 0.4193, 0.9405, 0.7364], ["O", 0.3867, 0.8772, 0.9093], ["O", 0.0904, 0.6422, 0.749], ["O", 0.479, 0.1609, 0.9069], ["O", 0.8614, 0.5502, 0.771], ["B", 0.8231, 0.8102, 0.7713], ["O", 0.7076, 0.8048, 0.6579], ["B", 0.6543, 0.8055, 0.9276], ["Sc", 0.8517, 0.0426, 0.8805], ["Sc", 0.1495, 0.1686, 0.6864], ["O", 0.8134, 0.53, 0.8233], ["O", 0.974, 0.0731, 0.9184], ["O", 0.6257, 0.9402, 0.8007], ["Sc", 0.2815, 0.4806, 0.8074], ["O", 0.8047, 0.906, 0.8494], ["Sc", 0.3447, 0.3042, 0.9349], ["B", 0.2736, 0.4876, 0.9454], ["O", 0.0141, 0.3976, 0.7438], ["B", 0.812, 0.3806, 0.9489], ["O", 0.0611, 0.671, 0.8825], ["O", 0.9968, 0.8681, 0.9215], ["B", 0.1387, 0.6654, 0.8156], ["O", 0.2646, 0.3689, 0.8481], ["O", 0.1475, 0.2748, 0.7892], ["O", 0.3699, 0.7018, 0.6589], ["B", 0.5049, 0.3332, 0.7896], ["O", 0.7051, 0.0859, 0.7571], ["O", 0.9549, 0.0012, 0.6633], ["Sc", 0.147, 0.3206, 0.7469], ["O", 0.8688, 0.8402, 0.7998], ["O", 0.2103, 0.3559, 0.9603], ["O", 0.5009, 0.0051, 0.6596], ["B", 0.818, 0.9125, 0.6762], ["B", 0.6017, 0.3625, 0.6829], ["O", 0.5161, 0.9472, 0.8658], ["O", 0.4829, 0.5199, 0.6621], ["B", 0.8354, 0.3039, 0.8977], ["Sc", 0.5969, 0.0554, 0.9133], ["O", 0.2986, 0.5114, 0.7616], ["Sc", 0.6962, 0.5052, 0.8576], ["O", 0.176, 0.5571, 0.7109], ["O", 0.6735, 0.8051, 0.9573], ["O", 0.0795, 0.5189, 0.6589], ["Sc", 0.4339, 0.8483, 0.8274], ["O", 0.7019, 0.5037, 0.6871], ["O", 0.6295, 0.4544, 0.789], ["O", 0.4896, 0.6972, 0.7085], ["O", 0.507, 0.4726, 0.9597], ["O", 0.2036, 0.0945, 0.9151], ["B", 0.4258, 0.8375, 0.8841], ["B", 0.6058, 0.9692, 0.7731], ["Sc", 0.0005, 0.9615, 0.8323], ["Sc", 0.1152, 0.7046, 0.6908], ["O", 0.9138, 0.512, 0.6977], ["O", 0.2037, 0.7566, 0.84], ["O", 0.9421, 0.4398, 0.9596], ["O", 0.2999, 0.6085, 0.9582], ["Sc", 0.3563, 0.0391, 0.6824], ["B", 0.4439, 0.3885, 0.7163], ["O", 0.1346, 0.8444, 0.9588], ["Sc", 0.3108, 0.523, 0.6808], ["O", 0.7378, 0.988, 0.6873]]}, "structure_after_r2scan": {"lattice_angstrom": [[9.567, 5.524, 0.0], [-9.567, 5.524, 0.0], [0.0, 0.0, 45.252]], "sites_fractional": [["Ga", 0.0083, 0.5036, 0.6216], ["Ga", 0.1716, 0.8403, 0.6208], ["Ga", 0.9942, 0.0003, 0.6217], ["Ga", 0.1663, 0.3358, 0.6198], ["Ga", 0.3341, 0.6739, 0.6194], ["Ga", 0.3276, 0.1669, 0.6192], ["Ga", 0.4966, 0.503, 0.6216], ["Ga", 0.6711, 0.8289, 0.6187], ["Ga", 0.5013, 0.0024, 0.6197], ["Ga", 0.6611, 0.3304, 0.6203], ["Ga", 0.8398, 0.6641, 0.6206], ["Ga", 0.8351, 0.172, 0.6197], ["N", 0.1683, 0.6732, 0.6055], ["N", 0.3365, 0.0046, 0.6052], ["N", 0.1596, 0.1654, 0.6059], ["N", 0.3327, 0.5045, 0.606], ["N", 0.5062, 0.8363, 0.6061], ["N", 0.4961, 0.3359, 0.6067], ["N", 0.6697, 0.6607, 0.6059], ["N", 0.8315, 0.0028, 0.6062], ["N", 0.6675, 0.1685, 0.6061], ["N", 0.8339, 0.4942, 0.6068], ["N", 0.0008, 0.8371, 0.6073], ["N", 0.0007, 0.3349, 0.6057], ["Ga", 0.1666, 0.6675, 0.5628], ["Ga", 0.3336, 0.0003, 0.5626], ["Ga", 0.1651, 0.1663, 0.5629], ["Ga", 0.3334, 0.5006, 0.5629], ["Ga", 0.5009, 0.8339, 0.5627], ["Ga", 0.4994, 0.3341, 0.5632], ["Ga", 0.6669, 0.6648, 0.5628], ["Ga", 0.8336, 0.0009, 0.5628], ["Ga", 0.6668, 0.167, 0.5628], ["Ga", 0.8337, 0.4987, 0.5633], ["Ga", 0.0004, 0.8343, 0.5634], ["Ga", 0.0004, 0.334, 0.5628], ["N", 0.0, 0.5, 0.5485], ["N", 0.1667, 0.8333, 0.5485], ["N", 0.0, 0.0, 0.5485], ["N", 0.1667, 0.3333, 0.5485], ["N", 0.3333, 0.6667, 0.5485], ["N", 0.3333, 0.1667, 0.5485], ["N", 0.5, 0.5, 0.5485], ["N", 0.6667, 0.8333, 0.5485], ["N", 0.5, 0.0, 0.5485], ["N", 0.6667, 0.3333, 0.5485], ["N", 0.8333, 0.6667, 0.5485], ["N", 0.8333, 0.1667, 0.5485], ["Ga", 0.0, 0.5, 0.5052], ["Ga", 0.1667, 0.8333, 0.5052], ["Ga", 0.0, 0.0, 0.5052], ["Ga", 0.1667, 0.3333, 0.5052], ["Ga", 0.3333, 0.6667, 0.5052], ["Ga", 0.3333, 0.1667, 0.5052], ["Ga", 0.5, 0.5, 0.5052], ["Ga", 0.6667, 0.8333, 0.5052], ["Ga", 0.5, 0.0, 0.5052], ["Ga", 0.6667, 0.3333, 0.5052], ["Ga", 0.8333, 0.6667, 0.5052], ["Ga", 0.8333, 0.1667, 0.5052], ["N", 0.1667, 0.6667, 0.4911], ["N", 0.3333, 1.0, 0.4911], ["N", 0.1667, 0.1667, 0.4911], ["N", 0.3333, 0.5, 0.4911], ["N", 0.5, 0.8333, 0.4911], ["N", 0.5, 0.3333, 0.4911], ["N", 0.6667, 0.6667, 0.4911], ["N", 0.8333, 1.0, 0.4911], ["N", 0.6667, 0.1667, 0.4911], ["N", 0.8333, 0.5, 0.4911], ["N", 0.0, 0.8333, 0.4911], ["N", 1.0, 0.3333, 0.4911], ["Ga", 0.1667, 0.6667, 0.4479], ["Ga", 0.3333, 1.0, 0.4479], ["Ga", 0.1667, 0.1667, 0.4479], ["Ga", 0.3333, 0.5, 0.4479], ["Ga", 0.5, 0.8333, 0.4479], ["Ga", 0.5, 0.3333, 0.4479], ["Ga", 0.6667, 0.6667, 0.4479], ["Ga", 0.8333, 1.0, 0.4479], ["Ga", 0.6667, 0.1667, 0.4479], ["Ga", 0.8333, 0.5, 0.4479], ["Ga", 0.0, 0.8333, 0.4479], ["Ga", 1.0, 0.3333, 0.4479], ["N", 0.0, 0.5, 0.4337], ["N", 0.1667, 0.8333, 0.4337], ["N", 0.0, 0.0, 0.4337], ["N", 0.1667, 0.3333, 0.4337], ["N", 0.3333, 0.6667, 0.4337], ["N", 0.3333, 0.1667, 0.4337], ["N", 0.5, 0.5, 0.4337], ["N", 0.6667, 0.8333, 0.4337], ["N", 0.5, 0.0, 0.4337], ["N", 0.6667, 0.3333, 0.4337], ["N", 0.8333, 0.6667, 0.4337], ["N", 0.8333, 0.1667, 0.4337], ["Ga", 0.0, 0.5, 0.3905], ["Ga", 0.1667, 0.8333, 0.3905], ["Ga", 0.0, 0.0, 0.3905], ["Ga", 0.1667, 0.3333, 0.3905], ["Ga", 0.3333, 0.6667, 0.3905], ["Ga", 0.3333, 0.1667, 0.3905], ["Ga", 0.5, 0.5, 0.3905], ["Ga", 0.6667, 0.8333, 0.3905], ["Ga", 0.5, 0.0, 0.3905], ["Ga", 0.6667, 0.3333, 0.3905], ["Ga", 0.8333, 0.6667, 0.3905], ["Ga", 0.8333, 0.1667, 0.3905], ["N", 0.1667, 0.6667, 0.3763], ["N", 0.3333, 1.0, 0.3763], ["N", 0.1667, 0.1667, 0.3763], ["N", 0.3333, 0.5, 0.3763], ["N", 0.5, 0.8333, 0.3763], ["N", 0.5, 0.3333, 0.3763], ["N", 0.6667, 0.6667, 0.3763], ["N", 0.8333, 1.0, 0.3763], ["N", 0.6667, 0.1667, 0.3763], ["N", 0.8333, 0.5, 0.3763], ["N", 0.0, 0.8333, 0.3763], ["N", 1.0, 0.3333, 0.3763], ["H", 0.3333, 1.0, 0.3538], ["H", 0.1667, 0.1667, 0.3538], ["H", 0.3333, 0.5, 0.3538], ["H", 0.5, 0.8333, 0.3538], ["H", 0.6667, 0.6667, 0.3538], ["H", 0.6667, 0.1667, 0.3538], ["H", 0.8333, 0.5, 0.3538], ["H", 0.0, 0.8333, 0.3538], ["H", 1.0, 0.3333, 0.3538], ["Ga", 0.9927, 0.4925, 0.9987], ["Ga", 0.1622, 0.8316, 0.0002], ["Ga", 0.0006, 0.0041, 0.0042], ["Ga", 0.171, 0.3344, 0.0011], ["Ga", 0.3285, 0.6583, 0.9976], ["Ga", 0.3344, 0.1642, 0.0018], ["Ga", 0.4989, 0.4956, 0.0002], ["Ga", 0.6657, 0.8287, 0.9972], ["Ga", 0.501, 0.0017, 0.9958], ["Ga", 0.6668, 0.3393, 0.0009], ["Ga", 0.8387, 0.6691, 0.0011], ["Ga", 0.8368, 0.1624, 0.9984], ["N", 0.1619, 0.6624, 0.0119], ["N", 0.3333, 0.9941, 0.0136], ["N", 0.1707, 0.1696, 0.0159], ["N", 0.3368, 0.501, 0.0151], ["N", 0.4977, 0.8309, 0.0107], ["N", 0.5004, 0.3313, 0.0154], ["N", 0.6681, 0.6647, 0.0131], ["N", 0.8264, 0.9941, 0.0148], ["N", 0.6698, 0.1686, 0.0114], ["N", 0.8354, 0.5027, 0.0153], ["N", 0.0009, 0.8359, 0.0154], ["N", 0.0009, 0.3306, 0.0135], ["Ga", 0.166, 0.6656, 0.0563], ["Ga", 0.3339, 0.9989, 0.0569], ["Ga", 0.168, 0.1681, 0.0582], ["Ga", 0.3342, 0.5006, 0.0575], ["Ga", 0.4997, 0.8331, 0.0554], ["Ga", 0.5003, 0.3336, 0.0579], ["Ga", 0.6668, 0.6668, 0.0567], ["Ga", 0.831, 0.9989, 0.0575], ["Ga", 0.6669, 0.1664, 0.056], ["Ga", 0.834, 0.5005, 0.0578], ["Ga", 0.0001, 0.8333, 0.0581], ["Ga", 0.9999, 0.3328, 0.0569], ["N", 0.0, 0.5, 0.0715], ["N", 0.1667, 0.8333, 0.0715], ["N", 0.0, 0.0, 0.0715], ["N", 0.1667, 0.3333, 0.0715], ["N", 0.3333, 0.6667, 0.0715], ["N", 0.3333, 0.1667, 0.0715], ["N", 0.5, 0.5, 0.0715], ["N", 0.6667, 0.8333, 0.0715], ["N", 0.5, 0.0, 0.0715], ["N", 0.6667, 0.3333, 0.0715], ["N", 0.8333, 0.6667, 0.0715], ["N", 0.8333, 0.1667, 0.0715], ["Ga", 0.0, 0.5, 0.1148], ["Ga", 0.1667, 0.8333, 0.1148], ["Ga", 0.0, 0.0, 0.1148], ["Ga", 0.1667, 0.3333, 0.1148], ["Ga", 0.3333, 0.6667, 0.1148], ["Ga", 0.3333, 0.1667, 0.1148], ["Ga", 0.5, 0.5, 0.1148], ["Ga", 0.6667, 0.8333, 0.1148], ["Ga", 0.5, 0.0, 0.1148], ["Ga", 0.6667, 0.3333, 0.1148], ["Ga", 0.8333, 0.6667, 0.1148], ["Ga", 0.8333, 0.1667, 0.1148], ["N", 0.1667, 0.6667, 0.1289], ["N", 0.3333, 1.0, 0.1289], ["N", 0.1667, 0.1667, 0.1289], ["N", 0.3333, 0.5, 0.1289], ["N", 0.5, 0.8333, 0.1289], ["N", 0.5, 0.3333, 0.1289], ["N", 0.6667, 0.6667, 0.1289], ["N", 0.8333, 1.0, 0.1289], ["N", 0.6667, 0.1667, 0.1289], ["N", 0.8333, 0.5, 0.1289], ["N", 0.0, 0.8333, 0.1289], ["N", 1.0, 0.3333, 0.1289], ["Ga", 0.1667, 0.6667, 0.1722], ["Ga", 0.3333, 1.0, 0.1722], ["Ga", 0.1667, 0.1667, 0.1722], ["Ga", 0.3333, 0.5, 0.1722], ["Ga", 0.5, 0.8333, 0.1722], ["Ga", 0.5, 0.3333, 0.1722], ["Ga", 0.6667, 0.6667, 0.1722], ["Ga", 0.8333, 1.0, 0.1722], ["Ga", 0.6667, 0.1667, 0.1722], ["Ga", 0.8333, 0.5, 0.1722], ["Ga", 0.0, 0.8333, 0.1722], ["Ga", 1.0, 0.3333, 0.1722], ["N", 0.0, 0.5, 0.1863], ["N", 0.1667, 0.8333, 0.1863], ["N", 0.0, 0.0, 0.1863], ["N", 0.1667, 0.3333, 0.1863], ["N", 0.3333, 0.6667, 0.1863], ["N", 0.3333, 0.1667, 0.1863], ["N", 0.5, 0.5, 0.1863], ["N", 0.6667, 0.8333, 0.1863], ["N", 0.5, 0.0, 0.1863], ["N", 0.6667, 0.3333, 0.1863], ["N", 0.8333, 0.6667, 0.1863], ["N", 0.8333, 0.1667, 0.1863], ["Ga", 0.0, 0.5, 0.2296], ["Ga", 0.1667, 0.8333, 0.2296], ["Ga", 0.0, 0.0, 0.2296], ["Ga", 0.1667, 0.3333, 0.2296], ["Ga", 0.3333, 0.6667, 0.2296], ["Ga", 0.3333, 0.1667, 0.2296], ["Ga", 0.5, 0.5, 0.2296], ["Ga", 0.6667, 0.8333, 0.2296], ["Ga", 0.5, 0.0, 0.2296], ["Ga", 0.6667, 0.3333, 0.2296], ["Ga", 0.8333, 0.6667, 0.2296], ["Ga", 0.8333, 0.1667, 0.2296], ["N", 0.1667, 0.6667, 0.2437], ["N", 0.3333, 1.0, 0.2437], ["N", 0.1667, 0.1667, 0.2437], ["N", 0.3333, 0.5, 0.2437], ["N", 0.5, 0.8333, 0.2437], ["N", 0.5, 0.3333, 0.2437], ["N", 0.6667, 0.6667, 0.2437], ["N", 0.8333, 1.0, 0.2437], ["N", 0.6667, 0.1667, 0.2437], ["N", 0.8333, 0.5, 0.2437], ["N", 0.0, 0.8333, 0.2437], ["N", 1.0, 0.3333, 0.2437], ["H", 0.3333, 1.0, 0.2663], ["H", 0.1667, 0.1667, 0.2663], ["H", 0.3333, 0.5, 0.2663], ["H", 0.5, 0.8333, 0.2663], ["H", 0.6667, 0.6667, 0.2663], ["H", 0.6667, 0.1667, 0.2663], ["H", 0.8333, 0.5, 0.2663], ["H", 0.0, 0.8333, 0.2663], ["H", 1.0, 0.3333, 0.2663], ["O", 0.6925, 0.7507, 0.7674], ["B", 0.3913, 0.0484, 0.7875], ["B", 0.2311, 0.2193, 0.7939], ["O", 0.4683, 0.6668, 0.8034], ["O", 0.4922, 0.0151, 0.9552], ["O", 0.2227, 0.6301, 0.8132], ["O", 0.4693, 0.8778, 0.7572], ["O", 0.4976, 0.3896, 0.9028], ["O", 0.7633, 0.1912, 0.7088], ["O", 0.3019, 0.4668, 0.9175], ["O", 0.3668, 0.949, 0.8061], ["O", 0.5341, 0.5109, 0.7293], ["O", 0.918, 0.431, 0.8877], ["O", 0.8721, 0.6926, 0.9592], ["O", 0.7753, 0.1791, 0.884], ["O", 0.3349, 0.0064, 0.7568], ["Sc", 0.6721, 0.7689, 0.8177], ["O", 0.571, 0.2981, 0.8639], ["O", 0.0493, 0.6941, 0.8018], ["B", 0.8391, 0.5527, 0.6807], ["Sc", 0.3169, 0.0024, 0.9339], ["O", 0.2859, 0.1422, 0.6587], ["O", 0.3414, 0.1606, 0.9619], ["B", 0.0958, 0.5325, 0.7389], ["O", 0.7964, 0.553, 0.8991], ["B", 0.7582, 0.4997, 0.7951], ["Sc", 0.4873, 0.8557, 0.687], ["O", 0.6133, 0.2919, 0.6603], ["O", 0.009, 0.0374, 0.9648], ["O", 0.3288, 0.8609, 0.7127], ["O", 0.824, 0.8342, 0.7028], ["B", 0.6662, 0.1153, 0.7308], ["O", 0.0306, 0.219, 0.71], ["B", 0.0845, 0.7696, 0.865], ["O", 0.5298, 0.0628, 0.7222], ["O", 0.5848, 0.6063, 0.8498], ["B", 0.0562, 0.0114, 0.9197], ["B", 0.9297, 0.8273, 0.7197], ["O", 0.7591, 0.2875, 0.9252], ["O", 0.9023, 0.6462, 0.6585], ["B", 0.254, 0.0697, 0.7462], ["O", 0.1796, 0.3397, 0.6606], ["O", 0.3785, 0.3364, 0.794], ["O", 0.9325, 0.8552, 0.7494], ["B", 0.9198, 0.5556, 0.8927], ["O", 0.6003, 0.6779, 0.9117], ["Sc", 0.4269, 0.556, 0.881], ["O", 0.8483, 0.207, 0.6614], ["B", 0.511, 0.2763, 0.8904], ["O", 0.0169, 0.7916, 0.7085], ["Sc", 0.9794, 0.3691, 0.6945], ["O", 0.0382, 0.8581, 0.8604], ["B", 0.1696, 0.2344, 0.845], ["O", 0.3795, 0.7015, 0.8718], ["O", 0.205, 0.8584, 0.6607], ["O", 0.233, 0.0695, 0.717], ["O", 0.4893, 0.3045, 0.7021], ["B", 0.7788, 0.1213, 0.6845], ["O", 0.1943, 0.1498, 0.8231], ["B", 0.9976, 0.6217, 0.7759], ["O", 0.3041, 0.35, 0.713], ["O", 0.2101, 0.1304, 0.7667], ["B", 0.9356, 0.0827, 0.9488], ["O", 0.6964, 0.396, 0.9607], ["Sc", 0.6289, 0.6504, 0.6922], ["B", 0.9952, 0.7999, 0.9472], ["O", 0.6746, 0.923, 0.9123], ["O", 0.8543, 0.133, 0.9582], ["O", 0.4765, 0.1878, 0.7909], ["Sc", 0.6654, 0.5586, 0.9347], ["Sc", 0.4858, 0.6528, 0.7548], ["O", 0.0446, 0.1495, 0.8591], ["B", 0.4107, 0.9402, 0.7373], ["O", 0.3781, 0.8747, 0.9074], ["O", 0.0915, 0.6371, 0.754], ["O", 0.4686, 0.1579, 0.907], ["O", 0.8564, 0.5414, 0.7724], ["B", 0.8341, 0.8198, 0.7707], ["O", 0.7159, 0.8025, 0.6575], ["B", 0.6454, 0.8021, 0.9273], ["Sc", 0.8422, 0.0431, 0.8804], ["Sc", 0.1487, 0.1706, 0.6861], ["O", 0.7908, 0.5297, 0.8237], ["O", 0.9649, 0.0716, 0.9183], ["O", 0.6158, 0.9319, 0.8006], ["Sc", 0.2846, 0.4861, 0.8063], ["O", 0.7998, 0.9102, 0.8489], ["Sc", 0.3349, 0.3011, 0.935], ["B", 0.2653, 0.4851, 0.9455], ["O", 0.0116, 0.395, 0.7443], ["B", 0.8031, 0.3794, 0.9493], ["O", 0.0423, 0.6755, 0.8882], ["O", 0.985, 0.8666, 0.9226], ["B", 0.1466, 0.6919, 0.8197], ["O", 0.2592, 0.3743, 0.8479], ["O", 0.1422, 0.2793, 0.7905], ["O", 0.3609, 0.6993, 0.66], ["B", 0.4922, 0.3187, 0.791], ["O", 0.6973, 0.0807, 0.7574], ["O", 0.9574, 0.004, 0.6634], ["Sc", 0.1444, 0.3157, 0.7471], ["O", 0.8782, 0.8526, 0.7994], ["O", 0.2026, 0.3533, 0.9604], ["O", 0.4972, 0.0035, 0.6604], ["B", 0.8207, 0.9121, 0.6762], ["B", 0.5986, 0.3628, 0.6825], ["O", 0.5098, 0.9397, 0.8637], ["O", 0.4821, 0.5254, 0.6623], ["B", 0.8229, 0.3027, 0.8981], ["Sc", 0.5844, 0.0499, 0.9125], ["O", 0.2929, 0.5082, 0.7609], ["Sc", 0.6807, 0.5017, 0.8591], ["O", 0.1685, 0.559, 0.7117], ["O", 0.6693, 0.7966, 0.957], ["O", 0.0696, 0.5156, 0.6598], ["Sc", 0.4219, 0.8234, 0.8256], ["O", 0.6966, 0.5053, 0.6857], ["O", 0.6198, 0.4316, 0.7862], ["O", 0.488, 0.6975, 0.7093], ["O", 0.4965, 0.4701, 0.9599], ["O", 0.1935, 0.0912, 0.9153], ["B", 0.4162, 0.8343, 0.8819], ["B", 0.5962, 0.9644, 0.7733], ["Sc", 0.9968, 0.9672, 0.8336], ["Sc", 0.109, 0.6984, 0.6889], ["O", 0.9034, 0.5081, 0.699], ["O", 0.1809, 0.7637, 0.8461], ["O", 0.9337, 0.4378, 0.9599], ["O", 0.2933, 0.6062, 0.9585], ["Sc", 0.3511, 0.0376, 0.6829], ["B", 0.443, 0.3892, 0.7163], ["O", 0.1283, 0.8432, 0.9588], ["Sc", 0.3082, 0.5219, 0.6821], ["O", 0.7337, 0.9828, 0.6866]]}, "definitions": "The barrier for holes is the channel's valence edge less the insulator's, and that for electrons is the insulator's conduction edge less the channel's. By our own rule, the glass's valence edge passes over one filled level for every 20 anions, which in oxides usually puts it 0.2 to 0.7 eV under the highest, and with nitrogen can put it further. Its conduction edge passes over up to as many empty levels that are spread over fewer than ten atoms.", "run_times": ["r²SCAN and HSE06 on the channel's crystal (4 atoms): 11 s on 16 vCPUs (Intel Xeon).", "melt, quench and vibrations of the glass with PET-MAD, 6 runs (120 atoms): 2,357 to 3,299 s each on 4 vCPUs (AMD EPYC).", "r²SCAN relaxation of the glass in the DFT code, 6 runs (120 atoms): 150 to 556 s each on 16 vCPUs (AMD EPYC).", "levels of the glass in the DFT code, once with HSE06 and twice with dielectric-dependent PBE0, 6 runs (120 atoms): 279 to 596 s each on 16 vCPUs (AMD EPYC, Intel Xeon).", "melt and quench of the insulator on the channel with PET-MAD, 10 runs (302 atoms): 1,391 to 3,081 s each on 16 vCPUs (AMD EPYC, Intel Xeon).", "r²SCAN relaxation of the stack in the DFT code, 10 runs (392 atoms): 294 to 1,045 s each on 16 vCPUs (AMD EPYC, Intel Xeon)."]}